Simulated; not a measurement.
{"material": "Ge/In₀.₅Al₀.₁₈₇₅Ga₀.₃₁₂₅P on Ge(110)", "family": "junctions between semiconductors of different families", "design": {"substrate": "Ge", "face": "110", "first": "Ge", "second": "In0.5Al0.1875Ga0.3125P"}, "junction": "Ge/In₀.₅Al₀.₁₈₇₅Ga₀.₃₁₂₅P on Ge(110)", "substrate": "Ge", "face": "110", "method": "VASP. Each layer is strained to the substrate's lattice and relaxed in r²SCAN+rVV10. Its band edges are HSE06's, plus the shift that spin–orbit coupling gives the valence edge in r²SCAN. A superlattice of the two, relaxed in r²SCAN, lines them up. An alloy's conduction edge is the centre of its lowest unfolded valley. Its valence edge comes from the centre of its cell's three top levels, split again by the standard three-band formula, with its parents' calculated splitting under this strain and the cell's own strength of spin–orbit coupling.", "check_against_measurements": {"summary": "Against 14 measured junctions between families, the barrier for holes missed by 0.38 eV on average and by up to 0.75. Ten have germanium or its tin alloy as one side, six of them from one laboratory, and all ten steps came out too large in size. Only two join a III–V to a II–VI, and both came out about 0.2 eV too small. The other two, with silicon and copper chloride, came out 0.6 eV too small, and silicon-rich layers were left out of these rules after that was seen. Ten were measured on (001), where the offset depends on the interface's make-up, and all were calculated on (110). Barriers for electrons missed by 0.34 on average, their changes were no better than predicting none, and the gaps weren't scored.", "properties": {"barrier for holes": {"bar": "missed, with values 0.38 eV off on average against a bar of 0.34, though its error in a change is 0.17 where predicting no change has 0.49", "least_change_taken_as_resolved": "0.65 eV"}}, "failed": {"barrier for electrons": "an error in a change of 0.34 eV, against a bar of 0.17 and 0.33 for predicting no change"}}, "limits": "The atoms are at rest and the interfaces abrupt. Each layer is taken as coherent and uniform, whether or not it could be grown so. This method's gaps are mostly too small, by up to about 0.3 eV in cubic III–V compounds, 0.5 in cubic II–VI ones and 0.9 in ZnO, so it can close a narrow gap that is really open. Real interfaces between families mix and dope each other, which is left out. Against the centre of the top levels in cells of 256 atoms, in r²SCAN without spin–orbit coupling, an alloy's valence edge was mostly within 0.04 eV, but up to 0.12 too low in alloys of very unlike anions, whose highest, partly localised level lay up to 0.18 above it. The small cell also mixes the valleys, so the conduction edge can lie 0.3 eV above the cell's lowest level, and is then uncertain by about 0.1.", "definition": "A barrier is the step in energy that a carrier meets in passing from the first layer into the second, as the mean of the superlattice's two interfaces. For electrons it is the second layer's conduction edge less the first's, and for holes the first layer's valence edge less the second's.", "barriers_eV": {"HSE06": {"electrons": 0.306, "holes": 1.059}, "HSE06 with spin–orbit coupling": {"electrons": 0.306, "holes": 1.131}}, "alignment_as_calculated": "of type I, with both carriers in the first layer, though its smaller barrier is near enough to zero for the method's error to change the type", "first_layer": {"material": "Ge", "cell": "four atoms", "unstrained_a_by_Vegards_law_A": 5.65, "mean_strain_in_plane_percent": 0.0, "strain_along_growth_axis_percent": -0.0, "mean_tensile_stress_in_plane_GPa": -0.1, "mean_bond_lengths_A": {"Ge–Ge": 2.447}, "band_gap_eV": {"HSE06": 0.812, "HSE06 with spin–orbit coupling": 0.716}, "HSE06_valleys_above_conduction_edge_eV": {"L": [-0.0, -0.0, 0.0, 0.0], "Γ": [0.09], "Δ": [0.24, 0.24, 0.24], "X": [0.44, 0.44, 0.44]}, "r2SCAN_splitting_of_top_two_valence_bands_eV": 0.0, "structure_before_relaxing": {"cell_A": [[3.995, 0.0, 0.0], [0.0, 5.65, 0.0], [0.0, 0.0, 3.995]], "symbols": ["Ge", "Ge", "Ge", "Ge"], "positions_A": [[0.0, 0.0, 0.999], [0.0, 1.412, 2.996], [1.998, 2.825, 2.996], [1.998, 4.238, 0.999]]}, "structure_after_relaxing": {"cell_A": [[3.995, 0.0, 0.0], [0.0, 5.65, 0.0], [0.0, 0.0, 3.995]], "symbols": ["Ge", "Ge", "Ge", "Ge"], "positions_A": [[0.0, 0.0, 0.999], [0.0, 1.412, 2.996], [1.998, 2.825, 2.996], [1.998, 4.238, 0.999]]}}, "second_layer": {"material": "In0.5Al0.1875Ga0.3125P", "cell": "one special quasirandom structure of 32 atoms", "unstrained_a_by_Vegards_law_A": 5.665, "mean_strain_in_plane_percent": -0.26, "strain_along_growth_axis_percent": 0.08, "mean_tensile_stress_in_plane_GPa": -0.3, "mean_bond_lengths_A": {"Al–P": 2.373, "Ga–P": 2.375, "In–P": 2.53}, "band_gap_eV": {"HSE06": 2.176, "HSE06 with spin–orbit coupling": 2.153}, "HSE06_valleys_above_conduction_edge_eV": {"Γ": [0.0], "X": [0.14, 0.14, 0.02], "Δ": [0.2, 0.19, 0.07], "L": [0.28, 0.29, 0.26, 0.28]}, "splitting_of_top_two_valence_bands_from_its_parents_under_this_strain_eV": 0.019, "small_cells_own_highest_level_above_the_valence_edge_eV": 0.02, "structure_before_relaxing": {"cell_A": [[7.99, 0.0, 0.0], [0.0, 11.3, 0.0], [0.0, 0.0, 8.024]], "symbols": ["In", "P", "In", "P", "In", "P", "In", "P", "In", "P", "In", "P", "Ga", "P", "Ga", "P", "In", "P", "In", "P", "Ga", "P", "Al", "P", "Ga", "P", "Al", "P", "Ga", "P", "Al", "P"], "positions_A": [[0.0, 0.0, 1.003], [0.0, 1.412, 3.009], [1.998, 2.825, 3.009], [1.998, 4.238, 1.003], [0.0, 0.0, 5.015], [0.0, 1.412, 7.021], [1.998, 2.825, 7.021], [1.998, 4.238, 5.015], [0.0, 5.65, 1.003], [0.0, 7.062, 3.009], [1.998, 8.475, 3.009], [1.998, 9.888, 1.003], [0.0, 5.65, 5.015], [0.0, 7.062, 7.021], [1.998, 8.475, 7.021], [1.998, 9.888, 5.015], [3.995, 0.0, 1.003], [3.995, 1.412, 3.009], [5.993, 2.825, 3.009], [5.993, 4.238, 1.003], [3.995, 0.0, 5.015], [3.995, 1.412, 7.021], [5.993, 2.825, 7.021], [5.993, 4.238, 5.015], [3.995, 5.65, 1.003], [3.995, 7.062, 3.009], [5.993, 8.475, 3.009], [5.993, 9.888, 1.003], [3.995, 5.65, 5.015], [3.995, 7.062, 7.021], [5.993, 8.475, 7.021], [5.993, 9.888, 5.015]]}, "structure_after_relaxing": {"cell_A": [[7.99, 0.0, 0.0], [0.0, 11.3, 0.0], [0.0, 0.0, 8.018]], "symbols": ["In", "P", "In", "P", "In", "P", "In", "P", "In", "P", "In", "P", "Ga", "P", "Ga", "P", "In", "P", "In", "P", "Ga", "P", "Al", "P", "Ga", "P", "Al", "P", "Ga", "P", "Al", "P"], "positions_A": [[-0.039, -0.053, 0.96], [0.002, 1.409, 3.003], [2.038, 2.88, 3.048], [2.104, 4.351, 1.005], [-0.036, -0.052, 5.048], [-0.11, 1.532, 7.013], [2.035, 2.88, 6.981], [1.994, 4.462, 5.015], [-0.035, 5.707, 0.968], [-0.106, 7.065, 3.114], [2.033, 8.424, 3.04], [1.996, 9.768, 0.891], [-0.032, 5.719, 5.044], [0.004, 7.173, 6.906], [2.039, 8.429, 6.98], [2.102, 9.881, 5.121], [4.031, -0.053, 0.965], [3.997, 1.29, 3.116], [5.956, 2.881, 3.046], [5.879, 4.238, 0.897], [4.029, -0.058, 5.046], [4.107, 1.41, 6.901], [5.957, 2.883, 6.98], [5.99, 4.354, 5.121], [4.026, 5.695, 0.97], [4.103, 6.958, 3.004], [5.958, 8.416, 3.041], [5.991, 9.649, 1.003], [4.022, 5.708, 5.041], [4.002, 7.062, 7.014], [5.965, 8.424, 6.985], [5.882, 9.767, 5.015]]}}, "superlattice_before_relaxing": {"cell_A": [[7.99, 0.0, 0.0], [0.0, 11.3, 0.0], [0.0, 0.0, 32.016]], "symbols": ["Ge", "Ge", "Ge", "Ge", "Ge", "Ge", "Ge", "Ge", "Ge", "Ge", "Ge", "Ge", "Ge", "Ge", "Ge", "Ge", "Ge", "Ge", "Ge", "Ge", "Ge", "Ge", "Ge", "Ge", "Ge", "Ge", "Ge", "Ge", "Ge", "Ge", "Ge", "Ge", "Ge", "Ge", "Ge", "Ge", "Ge", "Ge", "Ge", "Ge", "Ge", "Ge", "Ge", "Ge", "Ge", "Ge", "Ge", "Ge", "Ge", "Ge", "Ge", "Ge", "Ge", "Ge", "Ge", "Ge", "Ge", "Ge", "Ge", "Ge", "Ge", "Ge", "Ge", "Ge", "In", "P", "In", "P", "In", "P", "In", "P", "In", "P", "In", "P", "Ga", "P", "Ga", "P", "In", "P", "In", "P", "Ga", "P", "Al", "P", "Ga", "P", "Al", "P", "Ga", "P", "Al", "P", "In", "P", "In", "P", "In", "P", "In", "P", "In", "P", "In", "P", "Ga", "P", "Ga", "P", "In", "P", "In", "P", "Ga", "P", "Al", "P", "Ga", "P", "Al", "P", "Ga", "P", "Al", "P"], "positions_A": [[7.99, 0.0, 0.999], [7.99, 1.412, 2.996], [1.998, 2.825, 2.996], [1.998, 4.238, 0.999], [7.99, 0.0, 4.994], [7.99, 1.412, 6.992], [1.998, 2.825, 6.992], [1.998, 4.238, 4.994], [7.99, 0.0, 8.989], [7.99, 1.412, 10.987], [1.998, 2.825, 10.987], [1.998, 4.238, 8.989], [7.99, 0.0, 12.984], [7.99, 1.412, 14.982], [1.998, 2.825, 14.982], [1.998, 4.238, 12.984], [7.99, 5.65, 0.999], [7.99, 7.062, 2.996], [1.998, 8.475, 2.996], [1.998, 9.888, 0.999], [7.99, 5.65, 4.994], [7.99, 7.062, 6.992], [1.998, 8.475, 6.992], [1.998, 9.888, 4.994], [7.99, 5.65, 8.989], [7.99, 7.062, 10.987], [1.998, 8.475, 10.987], [1.998, 9.888, 8.989], [7.99, 5.65, 12.984], [7.99, 7.062, 14.982], [1.998, 8.475, 14.982], [1.998, 9.888, 12.984], [3.995, 0.0, 0.999], [3.995, 1.412, 2.996], [5.993, 2.825, 2.996], [5.993, 4.238, 0.999], [3.995, 0.0, 4.994], [3.995, 1.412, 6.992], [5.993, 2.825, 6.992], [5.993, 4.238, 4.994], [3.995, 0.0, 8.989], [3.995, 1.412, 10.987], [5.993, 2.825, 10.987], [5.993, 4.238, 8.989], [3.995, 0.0, 12.984], [3.995, 1.412, 14.982], [5.993, 2.825, 14.982], [5.993, 4.238, 12.984], [3.995, 5.65, 0.999], [3.995, 7.062, 2.996], [5.993, 8.475, 2.996], [5.993, 9.888, 0.999], [3.995, 5.65, 4.994], [3.995, 7.062, 6.992], [5.993, 8.475, 6.992], [5.993, 9.888, 4.994], [3.995, 5.65, 8.989], [3.995, 7.062, 10.987], [5.993, 8.475, 10.987], [5.993, 9.888, 8.989], [3.995, 5.65, 12.984], [3.995, 7.062, 14.982], [5.993, 8.475, 14.982], [5.993, 9.888, 12.984], [7.951, 11.247, 16.941], [0.002, 1.409, 18.984], [2.038, 2.88, 19.029], [2.104, 4.351, 16.986], [7.954, 11.248, 21.029], [7.881, 1.532, 22.994], [2.035, 2.88, 22.961], [1.994, 4.462, 20.995], [7.955, 5.707, 16.948], [7.884, 7.065, 19.094], [2.033, 8.424, 19.021], [1.996, 9.768, 16.872], [7.958, 5.719, 21.025], [0.004, 7.173, 22.886], [2.039, 8.429, 22.961], [2.102, 9.881, 21.102], [4.031, 11.247, 16.945], [3.997, 1.29, 19.096], [5.956, 2.881, 19.026], [5.879, 4.238, 16.877], [4.029, 11.242, 21.027], [4.107, 1.41, 22.882], [5.957, 2.883, 22.961], [5.99, 4.354, 21.102], [4.026, 5.695, 16.95], [4.103, 6.958, 18.985], [5.958, 8.416, 19.021], [5.991, 9.649, 16.984], [4.022, 5.708, 21.021], [4.002, 7.062, 22.994], [5.965, 8.424, 22.966], [5.882, 9.767, 20.995], [7.951, 11.247, 24.958], [0.002, 1.409, 27.002], [2.038, 2.88, 27.046], [2.104, 4.351, 25.003], [7.954, 11.248, 29.046], [7.881, 1.532, 31.012], [2.035, 2.88, 30.979], [1.994, 4.462, 29.013], [7.955, 5.707, 24.966], [7.884, 7.065, 27.112], [2.033, 8.424, 27.039], [1.996, 9.768, 24.89], [7.958, 5.719, 29.043], [0.004, 7.173, 30.904], [2.039, 8.429, 30.978], [2.102, 9.881, 29.12], [4.031, 11.247, 24.963], [3.997, 1.29, 27.114], [5.956, 2.881, 27.044], [5.879, 4.238, 24.895], [4.029, 11.242, 29.044], [4.107, 1.41, 30.9], [5.957, 2.883, 30.978], [5.99, 4.354, 29.119], [4.026, 5.695, 24.968], [4.103, 6.958, 27.003], [5.958, 8.416, 27.039], [5.991, 9.649, 25.002], [4.022, 5.708, 29.039], [4.002, 7.062, 31.012], [5.965, 8.424, 30.983], [5.882, 9.767, 29.013]]}, "superlattice_after_relaxing": {"cell_A": [[7.99, 0.0, 0.0], [0.0, 11.3, 0.0], [0.0, 0.0, 32.016]], "symbols": ["Ge", "Ge", "Ge", "Ge", "Ge", "Ge", "Ge", "Ge", "Ge", "Ge", "Ge", "Ge", "Ge", "Ge", "Ge", "Ge", "Ge", "Ge", "Ge", "Ge", "Ge", "Ge", "Ge", "Ge", "Ge", "Ge", "Ge", "Ge", "Ge", "Ge", "Ge", "Ge", "Ge", "Ge", "Ge", "Ge", "Ge", "Ge", "Ge", "Ge", "Ge", "Ge", "Ge", "Ge", "Ge", "Ge", "Ge", "Ge", "Ge", "Ge", "Ge", "Ge", "Ge", "Ge", "Ge", "Ge", "Ge", "Ge", "Ge", "Ge", "Ge", "Ge", "Ge", "Ge", "In", "P", "In", "P", "In", "P", "In", "P", "In", "P", "In", "P", "Ga", "P", "Ga", "P", "In", "P", "In", "P", "Ga", "P", "Al", "P", "Ga", "P", "Al", "P", "Ga", "P", "Al", "P", "In", "P", "In", "P", "In", "P", "In", "P", "In", "P", "In", "P", "Ga", "P", "Ga", "P", "In", "P", "In", "P", "Ga", "P", "Al", "P", "Ga", "P", "Al", "P", "Ga", "P", "Al", "P"], "positions_A": [[7.966, 0.053, 0.999], [7.986, 1.548, 2.952], [1.996, 2.968, 3.003], [2.003, 4.382, 1.03], [7.991, 0.145, 4.958], [7.988, 1.557, 6.956], [1.997, 2.967, 6.995], [1.996, 4.366, 4.999], [7.987, 0.134, 8.943], [7.988, 1.538, 10.939], [1.994, 2.955, 10.976], [1.995, 4.382, 8.987], [7.991, 0.153, 12.95], [7.982, 1.548, 14.946], [2.017, 2.93, 14.941], [1.999, 4.382, 12.966], [7.965, 5.749, 0.969], [7.98, 7.211, 2.943], [1.993, 8.625, 2.968], [1.996, 9.947, 0.915], [7.99, 5.782, 4.937], [7.987, 7.199, 6.936], [1.997, 8.611, 6.967], [1.995, 10.026, 4.971], [7.987, 5.795, 8.939], [7.989, 7.207, 10.932], [1.993, 8.623, 10.976], [1.996, 10.025, 8.966], [7.991, 5.79, 12.915], [7.991, 7.161, 14.916], [2.017, 8.52, 14.925], [2.003, 10.035, 12.985], [4.017, 0.049, 0.958], [3.997, 1.551, 2.921], [5.993, 2.975, 2.967], [5.98, 4.295, 0.915], [3.991, 0.143, 4.934], [3.993, 1.553, 6.94], [5.989, 2.968, 6.972], [5.99, 4.37, 4.971], [3.994, 0.136, 8.935], [3.994, 1.548, 10.929], [5.993, 2.956, 10.967], [5.991, 4.379, 8.973], [3.993, 0.15, 12.927], [4.003, 1.51, 14.94], [5.974, 2.935, 14.921], [5.988, 4.393, 12.954], [4.016, 5.755, 0.985], [4.002, 7.224, 2.952], [5.994, 8.632, 2.983], [5.993, 9.905, 0.903], [3.992, 5.784, 4.943], [3.994, 7.197, 6.949], [5.99, 8.613, 6.975], [5.992, 10.035, 4.981], [3.994, 5.796, 8.961], [3.993, 7.213, 10.962], [5.993, 8.621, 11.002], [5.99, 10.021, 8.983], [3.992, 5.794, 12.952], [3.996, 7.086, 15.022], [5.975, 8.519, 14.972], [5.985, 10.039, 13.02], [7.96, 11.2, 16.945], [0.003, 1.283, 19.041], [2.04, 2.739, 19.019], [2.096, 4.182, 16.927], [7.955, 11.107, 21.07], [7.883, 1.392, 23.034], [2.037, 2.741, 22.961], [1.997, 4.326, 20.992], [7.975, 5.609, 16.989], [7.889, 6.924, 19.155], [2.036, 8.278, 19.049], [1.996, 9.7, 16.939], [7.962, 5.583, 21.08], [0.008, 7.036, 22.939], [2.04, 8.296, 22.986], [2.104, 9.744, 21.127], [4.022, 11.205, 16.991], [3.996, 1.164, 19.182], [5.955, 2.739, 19.062], [5.893, 4.151, 16.93], [4.032, 11.103, 21.09], [4.111, 1.272, 22.94], [5.961, 2.744, 22.987], [5.993, 4.219, 21.134], [4.011, 5.586, 16.974], [4.098, 6.802, 19.034], [5.956, 8.262, 19.046], [5.991, 9.609, 17.065], [4.024, 5.572, 21.069], [4.003, 6.931, 23.03], [5.969, 8.289, 22.985], [5.883, 9.625, 21.015], [7.955, 11.118, 25.006], [0.003, 1.286, 27.051], [2.04, 2.754, 27.057], [2.106, 4.211, 25.006], [7.957, 11.102, 29.081], [7.898, 1.367, 31.071], [2.025, 2.78, 31.027], [1.996, 4.325, 29.027], [7.96, 5.568, 25.015], [7.886, 6.927, 27.167], [2.037, 8.281, 27.044], [1.999, 9.639, 24.912], [7.963, 5.582, 29.107], [0.005, 7.04, 30.997], [2.015, 8.386, 31.039], [2.097, 9.74, 29.112], [4.033, 11.116, 25.022], [3.999, 1.166, 27.172], [5.958, 2.755, 27.057], [5.883, 4.105, 24.912], [4.027, 11.097, 29.093], [4.091, 1.279, 30.958], [5.972, 2.748, 31.003], [5.992, 4.212, 29.138], [4.027, 5.555, 24.989], [4.107, 6.814, 27.02], [5.961, 8.271, 27.027], [5.995, 9.52, 25.011], [4.021, 5.574, 29.061], [3.991, 7.013, 30.991], [5.977, 8.361, 30.965], [5.887, 9.633, 28.97]]}, "run_times": ["r²SCAN+rVV10 relaxation of a strained layer in VASP, 2 runs (4 to 32 atoms): 65 to 2,173 s each on 16 vCPUs (AMD EPYC, Intel Xeon).", "r²SCAN and HSE06 levels of a strained layer in VASP, 2 runs (4 to 32 atoms): 246 to 1,715 s each on 16 vCPUs (Intel Xeon).", "r²SCAN levels of a strained layer, without and with spin–orbit coupling, in VASP, 2 runs (4 to 32 atoms): 62 to 807 s each on 16 vCPUs (AMD EPYC, Intel Xeon).", "r²SCAN relaxation of the superlattice in VASP (128 atoms): 2,469 s on 60 vCPUs (AMD EPYC)."]}